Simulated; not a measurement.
{"formula": "WS2", "space_group": "P6_3/mmc", "property": "point defect", "of": {"defect": "Ge on W's site"}, "method": {"name": "DD-RSH-CAM supercell at one k-point, with the atoms relaxed from where r²SCAN+rVV10 left them after a search in PBEsol, and corrected for its size, with r²SCAN+rVV10's changes of energy in a larger supercell of 114 atoms", "program": "VASP 6.6.1, with our DFT code for the band gap and the permittivities, and pydefect 0.10.1 for the correction", "known_error": "This sort of defect wasn't checked systematically, but donors' levels deeper than 0.1 eV were 0.4 eV from measured ones on average, and anion vacancies' 0.2 eV; those tests had no larger supercell and no relaxation in the hybrid. This method failed a later check on impurities of many sorts, though it would have passed without the cases in Ge. It missed 6 of 24 measured levels, and we allowed at most a fifth. With each missed one put at a band edge, it was off by 19% of the gap on average, and a guess of mid-gap by 28%. That leaves out 82 more, which it hadn't settled or hadn't been run for. Of the 17 in hosts other than Ge it missed 3, and was off by 14%, against that guess's 25%."}, "notes": ["Charges from +2 to −2 were calculated, in a supercell of 54 atoms whose images lie 9.5 Å apart. There, at one mean-value k-point, away from Γ, VASP relaxed 19 defect structures with PBEsol, and then, with r²SCAN+rVV10, the best at each charge that the defect held. A relaxation stops, often at its first step in the second functional, once it is predicted to gain under 4 meV more in the first or 8 meV in the second, and that gain is counted. One that runs out of steps may have up to 50 meV left. The size correction (after Kumagai and Oba) uses a static permittivity of 5.4 to 13.3 by axis.", "Each charge's spin was chosen at a k-point that splits degenerate levels, and in PBEsol unless another came close there, so a higher one may be the true one. An electron that might trap itself beside it wasn't sought. Only the nearest neighbours are listed, so longer bonds may be left out.", "The remaining notes are on the crystal's structure and ground state.", "The gap in r²SCAN+rVV10 is typically 20 to 30% too narrow, by our tests."], "caution": "Some of these results are doubtful; see the notes after them.", "structure": {"cell": {"a": 3.17, "c": 12.492}, "sites": [["W", "2c", "1/3", "2/3", 0.25], ["S", "4f", "1/3", "2/3", 0.6249]], "relaxed_in": "r²SCAN+rVV10", "starting_structure": "a measured one from the Crystallography Open Database"}, "values": {"host_band_gap_eV": 1.62, "stable_charges": [0, -1, -2], "further_charges_may_be_stable": true, "transition_levels": [{"charges": "0/-1", "above_valence_band_eV": 0.36, "below_conduction_band_eV": 1.26}, {"charges": "-1/-2", "above_valence_band_eV": 1.01, "below_conduction_band_eV": 0.61}], "capture_of_a_carrier": {"charge_before": -2, "captures": "hole", "zero_phonon_line_eV": 1.01, "relaxation_energy_eV": 0.04, "mean_phonon_energy_meV": null, "huang_rhys_factor": null, "classical_barrier_to_nonradiative_capture_eV": null, "emission_peak_if_radiative_eV": 0.97, "emission_width_at_300_K_eV": 0.11}}, "ground_state": {"method": "r²SCAN+rVV10", "program": "our DFT code", "energy_above_hull_meV_per_atom": 0, "magnetic_order": "none"}, "notes_on_the_results": {"notes": ["VASP then relaxed the perfect cell and five of the defect's structures in DD-RSH-CAM, on the same lattice but without dispersion forces. The perfect cell's atoms moved by up to 0.02 Å, which gained 0.17 eV, and the defect's structures were given the same moves beforehand. The valence-band top is the perfect cell's highest level, moved by r²SCAN's step from its k-point to the true top. The gap of 1.62 eV is DD-RSH-CAM's by our DFT code on r²SCAN's structure, plus the 0.01 eV by which relaxing widened it at the cell's k-point. These values leave out spin–orbit coupling, which narrows the ground state's gap by 0.05 eV. DD-RSH-CAM's share of exact exchange falls from 100% at short range to 9% at long range, which is the inverse of the crystal's electronic permittivity, and is half way between at 0.3 Å. Where a band edge is made of d levels whose shell isn't full, DD-RSH-CAM's gap can be far too wide: by 1 to 3 eV in the monoxides from MnO to NiO (Liu et al., 2020, J. Phys.: Condens. Matter 32, 015502). In our tests it is 0.7 eV too wide in TiO₂, whose shell is empty, and in LiCoO₂, whose cobalt has no moment, it is 6.5 eV where HSE06 gives 4.2.", "With r²SCAN+rVV10, VASP also relaxed the states that are stable or nearly so in a larger supercell, of 114 atoms whose images lie 13.8 Å apart, and corrected them likewise. That changed their energies by +0.11 eV at +1, +0.16 eV at 0, +0.02 eV at −1 and −0.22 eV at −2. DD-RSH-CAM wasn't run in that cell, and its energies at those charges are given the same changes. A still larger cell might move a level by up to as much again, either way.", "As the Fermi level rises through the gap, the defect's charge goes from 0 to −1, then −2. (0/−1) lies 0.36 eV above the valence-band top and 1.26 eV below the conduction-band bottom. (−1/−2) lies 1.01 eV above the valence-band top and 0.61 eV below the conduction-band bottom. No positive state was found to be stable in the gap (though the crossing (+1/0) lies only 0.24 eV inside the valence band).", "Counting from the valence-band top, the study from r²SCAN+rVV10's energies, in HSE06's gap of 1.6 eV, has (0/−1) at 0.34 eV; (−1/−2) at 0.91 eV. That puts (0/−1) 1.23 eV and (−1/−2) 0.66 eV below HSE06's conduction-band bottom.", "At a charge of 0, with two unpaired electrons and 88% of the atoms' spin on six W, it has 6 S at 2.41 Å, where W had 6 S at 2.39 Å. At a charge of −1, with one unpaired electron and 81% of the atoms' spin on four W, it has 6 S at 2.38 to 2.44 Å, where W had 6 S at 2.39 Å. At a charge of −2, it has 6 S at 2.39 Å, where W had 6 S at 2.39 Å.", "At a charge of +2 the run of a structure that isn't among the stable ones in r²SCAN didn't finish soundly, and is left out.", "The defect's own relaxation in DD-RSH-CAM gained 0.01 eV at +1, 0.01 eV at 0, 0.02 eV at −1 and 0.02 eV at −2.", "At a charge of −2 the defect can capture a hole from the valence-band top, which frees 1.01 eV. The atoms then move, by 1.2 amu^½ Å in mass-weighted distance, and give 0.04 eV to phonons, so the emission peaks at 0.97 eV. They relax too little within the cell for the phonons' energy to be told from noise, but by a classical estimate the band is 0.11 eV wide at half its height at 300 K. As it came, that energy is 25 meV, for a Huang–Rhys factor of 1.6, which is only for information. The two states' parabolas cross 5.8 eV up, which is the classical barrier to capture without light. Any error in DD-RSH-CAM's gap passes into these energies. With so little relaxation the barrier can't be told from noise either. This hybrid's light wasn't checked against measurement.", "In r²SCAN another spin lay about as low at a charge of 0. The hybrid wasn't run with that spin, so such a charge may be more stable than it seems here.", "The functionals r²SCAN+rVV10, HSE06 and DD-RSH-CAM agree that this defect can turn negative (an acceptor level), and that it is stable at a charge of 0, −1 and −2. A level counts here however deep it is, and needn't dope the crystal. Further charges may be stable in HSE06 and DD-RSH-CAM. Of the levels that can be compared, (−1/−2) differs most: r²SCAN+rVV10, HSE06 and DD-RSH-CAM put it 58%, 62% and 62% of the way up their gaps, and differ by 4% of the gap. These results aren't independent: each hybrid starts from r²SCAN+rVV10's structures and spins and tries no other charge, and r²SCAN+rVV10 takes HSE06's band edges.", "Across a series of dopants on W's site in this crystal, r²SCAN+rVV10, HSE06 and DD-RSH-CAM agree on the trend of the levels that all three give as values. Among 7 dopants, 22 pairs of those levels have the same charges and lie at least 5% of the gap apart in some functional, and all three put 22 of these pairs in the same order. That leaves out any level that one of them doesn't settle, on which they may agree less. On whether a dopant can turn positive, negative, both or neither anywhere in the gap, they agree for 7 of the 7 whose stable charges all three give."]}, "run_times": {"this_property": ["Our DFT code, r²SCAN DFPT permittivity and Born charges with their ground state (6 atoms, 243 k-points, further k-points of its own for the field's response): 30 s on 4 vCPUs (AMD EPYC).", "Our DFT code, RPA@r²SCAN dielectric matrix at one q-point with its ground state (6 atoms, 9 k-points, 976 empty bands, 150 eV screening cutoff): 7 s on 16 vCPUs (AMD EPYC).", "Our DFT code, DD-RSH-CAM single point (6 atoms, 243 k-points): 22 s on 16 vCPUs (AMD EPYC).", "Our DFT code, DD-RSH-CAM's screened stand-in single point with band energies (6 atoms, 243 k-points, bands at 4 k-points): 52 s on 16 vCPUs (AMD EPYC).", "Our DFT code, r²SCAN single point, 2 runs (6 atoms): 5 s (98 k-points) and 5 s (432 k-points) on 4 vCPUs (AMD EPYC).", "Our DFT code, r²SCAN single point with band energies, 4 runs (6 atoms): from 4 s (98 k-points, bands at 7 k-points) to 5 s (98 k-points, bands at 21 k-points) on 4 vCPUs (AMD EPYC), summing to 18 s.", "Our DFT code, HSE06 single point with band energies (6 atoms, 243 k-points, bands at 4 k-points): 33 s on 16 vCPUs (AMD EPYC).", "Our DFT code, r²SCAN DFPT Γ-point phonons, permittivity and Born charges with their ground state (6 atoms, 243 k-points, further k-points of its own for the field's response): 18 s on 16 vCPUs (AMD EPYC).", "pydefect, finite-size charge corrections, 27 runs: 2 s each on 4 vCPUs (Intel Xeon), summing to 54 s.", "Its runs, timed or not, include those on the perfect crystal, and the semilocal search for the defect's structures."]}}